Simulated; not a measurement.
{"property": "capture of carriers at a defect's level", "host": "Hf₀.₅Zr₀.₅O₂ in hafnia's polar orthorhombic form, with Hf and Zr in alternate (001) planes", "formula": "HfZrO4", "space_group": "Pc", "defect": "Sr on a site of Hf next to W on a site of Hf", "symbol": "Sr_Hf–W_Hf", "level": "(-2/-3)", "series": ["Capture at the levels of Sr_Hf–W_Hf in Hf₀.₅Zr₀.₅O₂ in hafnia's polar orthorhombic form, with Hf and Zr in alternate (001) planes", "Capture at the (-2/-3) level of Sr_Hf in Hf₀.₅Zr₀.₅O₂ in hafnia's polar orthorhombic form, with Hf and Zr in alternate (001) planes, alone and with a neighbouring defect", "Capture at the (-2/-3) level of W_Hf in Hf₀.₅Zr₀.₅O₂ in hafnia's polar orthorhombic form, with Hf and Zr in alternate (001) planes, alone and with a neighbouring defect"], "method": "Every value is calculated by DFT, and not measured, in our plane-wave PAW DFT code. Each is under its method's name: the screened hybrid HSE06; DD-r²SCAN, which is r²SCAN with a share of 1/ε∞ = 0.205 of unscreened exact exchange; the middle-range hybrid HISS; or plain r²SCAN, whose gap is too narrow. The cell has 144 sites, on r²SCAN's lattice, with one mean-value k-point and smooth cutoffs centred on 510 eV (HSE06 and HISS) and 540 eV (DD-r²SCAN and r²SCAN). Each charge's start came from a search of many sites, shapes and spins in r²SCAN and HSE06, on an earlier build. HSE06 relaxed those starts. To find two states that a downhill path joins, one charge's structure is then given the other charge and relaxed. Each method relaxed both states at those spins, and followed each along the line through the minima, with closed shells kept unpolarised. Lower electronic states were searched for at both minima's structures, and not at the other points. The points take a looser SCF tolerance than the default, which moved a test's energy by under 0.2 meV. Where the carrier leaves its orbital on the defect, the difference of the two curves is extended as a straight line. Levels have Kumagai and Oba's correction (Phys. Rev. B 89, 195205), and count from that method's own band edges. The ions beyond the cell are added, as a second vibration that a point charge displaces, to the relaxation energies, Huang–Rhys factors, light, barriers and cross-sections. Cross-sections follow Alkauskas, Yan and Van de Walle (Phys. Rev. B 90, 075202), on each method's anharmonic curves. All take HSE06's electron–phonon coupling with the bands within 26 meV of the edge, uncorrected for the cell's charge, and a point charge's Sommerfeld factor at HSE06's harmonic mean mass. That analysis is by our own code. There is no spin–orbit coupling, dispersion term, vibrational entropy or narrowing of the gap by vibrations.", "lab_check": {"result": "This kind missed most of the marks that were set before it was compared with measurements. Only its levels passed. The figures are HSE06's, mostly for Si, Ge and GaN, and no gate oxide or silicon nitride was checked.", "levels": "Passed in HSE06 and DD-r²SCAN, and missed in the other two. 55 of 57 were found, and missed by 0.13 eV on average (10% of the gap), and by up to 0.67. DD-r²SCAN's missed by 0.13, HISS's by 0.18 and r²SCAN's by 0.28. Differences within a host missed by 0.14 eV, which is 90% of their mean size, though those over 0.2 eV had the right sign in 93% of pairs. The only three in oxides (Ga₂O₃ and ZnO) were all about 0.4 eV too shallow (34 to 71% of their depth). HSE06's gaps of GaN and AlN are 8% too narrow, and the other hybrids' 5 to 16% too wide. Oxides' gaps may be further off.", "relaxation_energies": "Missed. 20 were too large by 0.17 eV on average (53% of the measured mean), as an offset and not a factor, and the other hybrids' were larger still. In GaN about 0.07 eV of that comes from how the measured ones are defined. Changes within a host were good to 28%, and those over 0.1 eV had the right sign in 96% of pairs. Ten phonon energies were 37% too low, largely as they leave out the ions beyond the cell.", "light": "Missed. All 16 energies were too low, by 0.45 eV on average (17%; DD-r²SCAN's missed by 12% and HISS's by 11%) and by up to 1.3 in ZnO, though changes over 0.2 eV within a host all had the right sign. Ten widths in GaN were within 11% on average, but their order was unreliable.", "cross_sections": "Missed badly. 30 of 44 got a value. The 16 that release under three times their relaxation energy were off by a median factor of 10, and by up to 10⁵. The other 14 were off by a median factor of about 6,000, and by up to 10¹⁰ or more, nearly all too low, as were all 7 at attractive centres.", "barriers": "Missed. The cross-sections' own had a value for only 11, which missed by 0.02 eV on average, or as much as their size. Of the 16 classical barriers on the curves, 8 were under 0.1 eV, and the rest were 0.12 to 2.3 eV. So a high barrier or a small cross-section here doesn't show that the real capture is slow."}, "known_error": "A random sample, of 69 levels of 25 defects, was repeated in HSE06 in a cell about twice as large, at one k-point. In gaps over 2 eV the levels moved by 0.3% of the gap on average, the relaxation energies by 1.5% of their mean and the barriers by 5% of theirs. In narrower gaps those were 1.3%, 7% and 27%, the last mostly in a few cases. Cross-sections typically moved under twofold, but at worst by over 10⁵ (in Ge). By the later, fuller set of those repeats, about one in nine distances between the minima, and one in seven Huang–Rhys factors, moved by 10% or more. Searching 26 crossings in all coordinates changed their barriers by about 20% of their mean, and lowered 5 by over 0.1 eV. In a small cell, VASP's HSE06 repeated 172 sums of the two relaxation energies to 0.3% of their mean in the wider gaps, and to 0.5% in the narrower. In one more it ended in another electronic state, and was 55% higher. A barrier that rests on an extended curve is rough. Searching 61 defects again, with three times the random moves, found a lower state at 7 of their 183 stable charges (4%).", "definitions": "Q is the mass-weighted distance along the straight line from the higher charge's minimum (x = 0) to the lower's (x = 1). A charge's relaxation energy is its energy at the other's structure above its own minimum. Its phonon energy is from the cell's curvature along Q about that minimum, and its Huang–Rhys factor counts the phonons in its relaxation. A barrier on the curves is the least classical energy at which the two states meet, with the carrier at its band's edge. Tunnelling or a crossing off the line can make a real activation energy far lower, and a repulsive centre's field adds to it. Marcus's is (released − λ)²/4λ, for the mean relaxation energy λ, where the two are within twofold. A capture is inverted if it releases more than the final charge's relaxation energy. Light's energies are vertical ones, between the level and that band's edge. They're given where they lie in the gap and both charges keep the carrier on the defect, and don't show that it glows. A width is at half height, for a Gaussian. It takes one vibration along the line for all those in the cell, and so is narrower than they would give wherever soft and stiff ones both take part. A cross-section is for direct capture by many phonons alone, into one final structure, and is the coefficient over √(3kT/m), with the density-of-states mass. It leaves out capture through excited or hydrogen-like states, other vibrations, Auger capture and light, so a real one can be far larger. The carrier is taken to be in its band, though many oxides trap holes by themselves. A host's atom between the sites, with an empty site beside it, has sometimes just swung aside by about 1 Å, with its bonds whole. A small v is a vacancy.", "notes_with_values_in_HSE06_unless_they_name_another_method": ["In this host HSE06 traps a hole with no defect, about 0.35 eV from its band's edge. So a defect binds one only by as much as its level is deeper than that.", "Some of these results are doubtful; see the notes after them."], "band_gap_eV": {"HSE06": 5.62, "DD-r²SCAN": 6.33, "HISS": 6.49, "r²SCAN": 4.47}, "level_above_valence_band_eV": {"HSE06": 4.89, "DD-r²SCAN": 5.24, "HISS": 5.54, "r²SCAN": 4.15}, "distance_between_the_minima_u½Å": {"HSE06": 4.6, "DD-r²SCAN": 4.51, "HISS": 4.3, "r²SCAN": 4.79}, "longest_move_of_an_atom_Å": {"HSE06": 0.34, "DD-r²SCAN": 0.34, "HISS": 0.32, "r²SCAN": 0.36}, "part_of_each_relaxation_energy_from_ions_beyond_the_cell_eV": 0.29, "states": [{"charge": -2, "net_spin_μB": 2, "structure_in_HSE06": "One Sr lies on a 7-fold site of Hf, with 8 O at 2.26 to 3.04 Å. One W lies on a 7-fold site of Hf, with 7 O at 1.96 to 2.32 Å. Those two atoms are 3.81 Å apart.", "relaxation_energy_eV": {"HSE06": 1.21, "DD-r²SCAN": 1.27, "HISS": 1.32, "r²SCAN": 1.14}, "phonon_energy_meV": {"HSE06": 24, "DD-r²SCAN": 24, "HISS": 26, "r²SCAN": 23}, "Huang_Rhys_factor": {"HSE06": 42.0, "DD-r²SCAN": 44.0, "HISS": 44.0, "r²SCAN": 40.0}}, {"charge": -3, "net_spin_μB": 3, "structure_in_HSE06": "One Sr lies on a 7-fold site of Hf, with 8 O at 2.25 to 3.07 Å. One W lies 0.33 Å from a 7-fold site of Hf, with 6 O at 2.04 to 2.19 Å. Those two atoms are 3.84 Å apart.", "relaxation_is_a_rough_one_from_an_extended_curve_in": "HSE06, DD-r²SCAN and r²SCAN", "relaxation_energy_eV": {"HSE06": 1.3, "DD-r²SCAN": 1.37, "HISS": 1.45, "r²SCAN": 1.09}, "phonon_energy_meV": {"HSE06": 21, "DD-r²SCAN": 22, "HISS": 23, "r²SCAN": 18}, "Huang_Rhys_factor": {"HSE06": 52.0, "DD-r²SCAN": 54.0, "HISS": 53.0, "r²SCAN": 47.0}}], "electron_capture": {"reaction": "Sr_Hf–W_Hf(-2) + e⁻ → Sr_Hf–W_Hf(-3)", "centre": "repulsive", "energy_released_eV": {"HSE06": 0.73, "DD-r²SCAN": 1.09, "HISS": 0.95, "r²SCAN": 0.32}, "barrier_rests_on_an_extended_curve_in": "HSE06, DD-r²SCAN and r²SCAN", "barrier_on_the_curves_eV": {"HSE06": 0.08, "DD-r²SCAN": 0.02, "HISS": 0.05}, "Marcus's_barrier_eV": {"HSE06": 0.06, "DD-r²SCAN": 0.01, "HISS": 0.03, "r²SCAN": 0.14}, "absorbed_light_that_frees_the_carrier_eV": {"HSE06": 1.94, "DD-r²SCAN": 2.37, "HISS": 2.27, "r²SCAN": 1.46}, "direct_multiphonon_cross_section_at_300_K_cm²": {"HSE06": 6.8e-20, "DD-r²SCAN": 5.8e-19, "HISS": 1.4e-19, "r²SCAN": 2.4e-21}, "its_range_among_the_hybrids_in_decades": 0.9, "in_HSE06": {"coupling_eV_per_u½Å": 0.0071, "coupling_taken_at": "Sr_Hf–W_Hf(-3)", "Sommerfeld_factor_at_300_K": 0.0004, "coefficient_at_300_K_cm³_per_s": 5.9e-13, "cross_section_cm²": {"150 K": 2.1e-21, "450 K": 3.4e-19}, "its_activation_energy_near_300_K_eV": 0.11}}, "hole_capture": {"reaction": "Sr_Hf–W_Hf(-3) + h⁺ → Sr_Hf–W_Hf(-2)", "centre": "attractive", "energy_released_eV": {"HSE06": 4.89, "DD-r²SCAN": 5.24, "HISS": 5.54, "r²SCAN": 4.15}, "barrier_rests_on_an_extended_curve_in": "HSE06, DD-r²SCAN, HISS and r²SCAN", "barrier_on_the_curves_eV": {"HSE06": "over 2.5", "DD-r²SCAN": "over 2.5", "HISS": "over 2.5", "r²SCAN": "over 2.5"}, "Marcus's_barrier_eV": {"HSE06": "over 2.5", "DD-r²SCAN": "over 2.5", "HISS": "over 2.5", "r²SCAN": 2.06}, "emitted_light_eV": {"HSE06": 3.68, "DD-r²SCAN": 3.96, "HISS": 4.22, "r²SCAN": 3.01}, "its_width_at_0_K_eV": {"HSE06": 0.44, "DD-r²SCAN": 0.46, "HISS": 0.47, "r²SCAN": 0.43}, "doubts_on_the_cross_section": "In HSE06 the capture releases over three times its relaxation energy, where one vibration gives far too little, and other routes usually take over. An attractive centre often captures much faster through its hydrogen-like states.", "direct_multiphonon_cross_section_at_300_K_cm²": {"HSE06": "under 1e-24", "DD-r²SCAN": "under 1e-24", "HISS": "under 1e-24", "r²SCAN": "under 1e-24"}, "in_HSE06": {"coupling_eV_per_u½Å": 0.017, "coupling_taken_at": "Sr_Hf–W_Hf(-3)", "Sommerfeld_factor_at_300_K": 27.0}}, "agreement_between_methods": {"the_level_lies": {"in the gap's upper half": "HSE06, DD-r²SCAN, HISS and r²SCAN"}, "the_lower_barrier_on_the_curves_is": {"the electron's": "HSE06, DD-r²SCAN, HISS and r²SCAN"}, "the_electron's_capture_is": {"not inverted": "HSE06, DD-r²SCAN, HISS and r²SCAN"}, "the_hole's_capture_is": {"inverted": "HSE06, DD-r²SCAN, HISS and r²SCAN"}, "range_of_λ_among_the_hybrids_as_percent_of_its_mean": 10}, "atoms_in_HSE06": {"orbital_that_takes_the_carrier": "By Löwdin's projections at x = 0.5 and one k-point, which can make like atoms differ, it has 62% on W1 (mostly d), and 2% on the half of the atoms that is furthest from the defect.", "bonds_and_near_distances_that_change_most_Å_from_-2_to_-3": ["O8–W1 2.322 → 2.884", "O3–W1 2.076 → 2.191", "Zr5–O8 2.146 → 2.046", "Hf1–O8 2.122 → 2.028", "O1–W1 1.964 → 2.044", "O8–Zr3 2.192 → 2.114"], "columns": "atom | place at x = 0, in Å from the defect's middle | move to x = 1, in Å | moments at x = 0 and 1, in μB | Bader charges likewise", "nearest_atoms": ["Sr1 | -1.38 1.31 0.02 | 0.04 -0.03 -0.01 | 0.01 0.01 | 1.59 1.59", "W1 | 1.38 -1.31 -0.02 | 0.19 0.10 0.17 | 1.50 2.17 | 2.48 2.07", "O1 | 0.55 0.23 -0.90 | 0.04 -0.04 -0.06 | 0.09 0.09 | -1.31 -1.33", "O2 | 1.85 -0.27 1.65 | -0.05 -0.02 0.34 | 0.03 0.08 | -1.34 -1.35", "O3 | 2.37 -2.65 -1.26 | -0.01 0.01 -0.04 | 0.05 0.05 | -1.35 -1.38", "O4 | -0.08 -2.24 1.20 | 0.01 -0.01 -0.02 | 0.05 0.05 | -1.36 -1.38", "O5 | 3.09 -0.31 -0.77 | 0.07 0.04 -0.02 | 0.04 0.07 | -1.34 -1.35", "O6 | 2.54 -2.67 1.24 | 0.03 -0.04 0.05 | 0.03 0.06 | -1.37 -1.37", "O7 | -2.36 -0.48 -0.94 | -0.01 -0.01 0.00 | 0.00 0.00 | -1.35 -1.36", "O8 | -0.26 -2.31 -1.33 | -0.20 -0.17 -0.13 | 0.02 0.02 | -1.36 -1.34", "O9 | -2.85 2.54 1.35 | 0.00 -0.02 -0.03 | 0.00 0.00 | -1.37 -1.37", "O10 | -0.73 0.39 2.16 | -0.05 0.04 0.04 | 0.00 0.01 | -1.34 -1.34", "O11 | -0.12 2.89 -1.37 | 0.00 0.00 0.00 | 0.00 0.00 | -1.39 -1.40", "O12 | 0.01 2.85 1.35 | -0.02 0.01 -0.02 | 0.00 0.00 | -1.37 -1.38", "Zr1 | 3.60 -1.29 2.49 | 0.01 0.01 0.04 | 0.01 0.09 | 2.73 2.69", "Zr2 | 0.98 1.41 2.55 | -0.03 0.03 0.04 | 0.01 0.04 | 2.72 2.70", "Zr3 | 0.98 -3.64 -2.56 | -0.02 0.02 0.02 | 0.01 0.02 | 2.73 2.74", "Zr4 | 0.99 1.38 -2.54 | 0.00 -0.04 0.01 | 0.03 0.05 | 2.73 2.70", "Hf1 | -1.33 -3.63 -0.05 | -0.03 -0.01 0.00 | 0.01 0.01 | 2.77 2.77", "Zr5 | -1.66 -1.30 -2.60 | -0.02 -0.01 -0.01 | 0.01 0.01 | 2.71 2.71"]}, "curves_in_HSE06": {"columns": "x | Q in u½Å | the cell's energy in eV above its own minimum, of Sr_Hf–W_Hf(-2) | of Sr_Hf–W_Hf(-3). Brackets mark a point that the curve leaves out, as one charge's electrons are changing their state there or before it, and a dash one that wasn't obtained.", "points": ["-0.99 | -4.55 | 2.672 | –", "-0.79 | -3.64 | 1.461 | –", "-0.57 | -2.63 | 0.652 | –", "-0.35 | -1.59 | 0.206 | (1.195)", "0.00 | 0.00 | 0.000 | (0.938)", "0.25 | 1.15 | 0.078 | 0.586", "0.50 | 2.30 | 0.278 | 0.271", "0.75 | 3.45 | 0.566 | 0.069", "1.00 | 4.60 | 0.926 | 0.000", "1.36 | 6.25 | 1.602 | 0.144", "1.73 | 7.96 | 2.568 | 0.602", "2.11 | 9.71 | (3.856) | 1.401", "2.51 | 11.55 | – | 2.599"]}, "host_crystal": {"primitive_cell_Å": ["0.0000 5.0511 0.0000", "-0.0077 0.0000 5.0781", "5.2654 0.0000 -0.0080"], "supercell_matrix": [[-2, 1, -1], [1, -2, -1], [-1, -2, 1]], "nearest_image_Å": 12.5, "means_over_directions_in_r²SCAN": {"optical_permittivity": 4.88, "static_permittivity": 23.6, "mean_longitudinal_optical_phonon_meV": 83}, "masses_of_one_band_and_valley_in_HSE06": {"electron": {"density_of_states": 1.8, "harmonic_mean": 1.8}, "hole": {"density_of_states": 2.5, "harmonic_mean": 1.7}}}, "notes_on_the_results": {"notes_with_values_in_HSE06_unless_they_name_another_method": ["This Sr_Hf–W_Hf(-2) lies 0.04 eV above the lowest that was found at that charge. The level between the two charges' lowest states is at 4.94 eV from the valence band's edge.", "In the search for starts this pair at -3 lay above its separated parts at every Fermi level, so there it isn't bound, and would last only while they can't move."]}, "run_times": ["HSE06 relaxation and search for lower electronic states in our DFT code, 3 runs (144 atoms): 36 to 51 s each on one H100.", "HSE06 in our DFT code: both charges' relaxations, the points of both curves, and the searches for lower electronic states (144 atoms): 334 s on one H100.", "HSE06 relaxation of the perfect supercell, and band edges in the primitive cell, in our DFT code (144 atoms): 24 s on one H200.", "HSE06 electron–phonon couplings with the band edges in our DFT code (144 atoms): 184 s on one H100.", "DD-r²SCAN in our DFT code: both charges' relaxations, the points of both curves, and the searches for lower electronic states (144 atoms): 372 s on one H100.", "DD-r²SCAN relaxation of the perfect supercell, and band edges in the primitive cell, in our DFT code (144 atoms): 24 s on one H200.", "HISS in our DFT code: both charges' relaxations, the points of both curves, and the searches for lower electronic states (144 atoms): 375 s on one H100.", "HISS relaxation of the perfect supercell, and band edges in the primitive cell, in our DFT code (144 atoms): 34 s on one H200.", "r²SCAN in our DFT code: both charges' relaxations, the points of both curves, and the searches for lower electronic states (144 atoms): 1,146 s on 32 vCPUs (Intel Xeon 6975P-C).", "r²SCAN relaxation of the perfect supercell, and band edges in the primitive cell, in our DFT code (144 atoms): 17 s on 32 vCPUs (AMD EPYC)."]}